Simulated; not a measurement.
{"formula": "Tl2AgSbBr6", "space_group": "P2_1/c", "property": "Mössbauer parameters", "of": {"nucleus": "121Sb"}, "method": {"name": "r²SCAN+rVV10", "program": "dft", "known_error": "In our tests its isomer shifts missed 16 measured ones by 0.5 mm/s on average, and its quadrupole couplings missed 83 measured ones of various elements, three of them Sb's, by 10% in the median."}, "notes": ["The parameters are for atoms at rest. Velocities are for the γ ray of 37.13 keV. The coupling is eQVzz, for the ground level's tabulated quadrupole moment Q of −543 mb (Stone, IAEA, INDC(NDS)-0833, 2021).", "The isomer shift is against InSb, from the density at the nucleus by a straight line that is fitted to the measured shifts of 16 sites. In our tests that line put InSb itself at +0.47 mm/s, and not at zero. How well it ranks similar crystals hasn't been tested.", "Spin–orbit coupling is left out, which can move the gradients at and beside Tl and Sb. In our tests it moved some heavy elements' by next to nothing, and Bi's in Bi₂Se₃ by over half.", "The remaining notes are on the crystal's structure and ground state.", "r²SCAN+rVV10 puts Cu's and Ag's filled d levels too high, so such a compound's gap is typically 1 to 2 eV too narrow, and can close."], "values": {"sites": {"Sb": {"isomer_shift_mm_per_s": -9.44, "quadrupole_coupling_mm_per_s": -0.39, "Vzz_1e21_V_per_m2": 0.88, "asymmetry": 0.28, "Vzz_axis": "towards a neighbouring Br"}}}, "structure": {"cell": {"a": 7.23, "b": 7.977, "c": 12.93, "beta": 123.03}, "sites": [["Tl", "4e", 0.209, 0.0937, 0.7498], ["Ag", "2a", 0, 0, 0], ["Sb", "2d", 0.5, 0, 0.5], ["Br", "4e", 0.1329, 0.1866, 0.4552], ["Br", "4e", 0.28, 0.6917, 0.4576], ["Br", "4e", 0.3473, 0.0119, 0.2488]], "relaxed_in": "r²SCAN+rVV10", "starting_structure": "a calculated one from the Alexandria database"}, "ground_state": {"method": "r²SCAN+rVV10", "program": "dft", "energy_above_hull_meV_per_atom": 4, "magnetic_order": "none"}, "notes_on_the_results": {"notes": ["By Löwdin's projections, Sb's valence shell holds 1.96 s and 2.13 p electrons, of which the p orbital along the axis of Vzz holds 0.71 electrons, and the two across it 0.71 each on average. These counts move charge from anions to cations, so they compare only between sites with like neighbours, and to about 0.03 electron. In our tests an imbalance of under 0.2 electron followed the gradient poorly. In a few test crystals an s electron was worth about −19 mm/s of shift, and a p electron +1."]}, "run_times": {"this_property": ["r²SCAN+rVV10 single point with electric field gradients (20 atoms, 72 k-points): 25 s on 16 vCPUs (Intel Xeon).", "r²SCAN+rVV10 single point (20 atoms, 72 k-points): 37 s on 16 vCPUs (Intel Xeon).", "Together these used 17 vCPU-minutes."]}}